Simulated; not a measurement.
{"series": "The ions of CrX2, in the gas", "what_changes": "the ligand X", "about": "These values are gathered from the members' own records, and the series may have further members that aren't given here. A pair of members is compared in the methods that have both. The methods disagree on it if two put it in opposite orders, each by more than any stated margin, and it's otherwise too close to tell if one is within that margin. Signs are counted likewise. A percentage is null where the mean size is within the margin. Agreement between methods doesn't show that they're right.", "quantities": [{"quantity": "the vertical ionisation energy, in eV", "methods_and_checks": ["Single points in PySCF, in a triple-zeta basis with diffuse functions (quadruple zeta for CCSD(T)), on ωB97X-D3(BJ) structures, with a shared spin–orbit shift and, unless the value is vertical, zero-point energy. A member may never have been made. The check that follows covers only the members that are marked as within it. On 24 measured vertical ionisation energies of transition metals' compounds (d⁰ and d¹⁰ halides and oxides, metallocenes and two carbonyls), ωB97M-V is off by a mean of 0.22 eV (2.3%), which passes the limit of 5% that was set beforehand, as do its trends."], "members": [{"member": "CrCp2 (X = Cp)", "note": "It's within the check.", "ωB97M-V": 5.48, "PBE0-D3(BJ)": 5.36, "r²SCAN-D4": 5.48, "B2GP-PLYP-D3(BJ)": 5.41}, {"member": "CrH2 (X = H)", "note": "In ωB97M-V, CrH2⁺ at the neutral's structure is a mixture of spins (⟨S²⟩ is 4.09, against 3.75 for a pure quartet), and no energy is corrected for that.", "ωB97M-V": 8.74, "PBE0-D3(BJ)": 8.8, "r²SCAN-D4": 8.81, "B2GP-PLYP-D3(BJ)": 8.8, "CCSD(T)": 8.78}, {"member": "CrMe2 (X = Me)", "note": "In ωB97M-V, CrMe2⁺ at the neutral's structure is a mixture of spins (⟨S²⟩ is 4.07, against 3.75 for a pure quartet), and no energy is corrected for that.", "ωB97M-V": 7.86, "PBE0-D3(BJ)": 7.89, "r²SCAN-D4": 7.9, "B2GP-PLYP-D3(BJ)": 7.98, "CCSD(T)": 7.96}, {"member": "CrF2 (X = F)", "ωB97M-V": 10.07, "PBE0-D3(BJ)": 10.09, "r²SCAN-D4": 9.91, "B2GP-PLYP-D3(BJ)": 10.13, "CCSD(T)": 10.16}, {"member": "CrCl2 (X = Cl)", "note": "In the reference determinant of CCSD(T), CrCl2⁺ at the neutral's structure is a mixture of spins (⟨S²⟩ is 4.07, against 3.75 for a pure quartet), which makes CCSD(T) and B2GP-PLYP-D3(BJ) less sure. In r²SCAN-D4, CrCl2⁺ at the neutral's structure slid away from the electronic state that it started in.", "ωB97M-V": 10.11, "PBE0-D3(BJ)": 9.97, "r²SCAN-D4": 9.49, "B2GP-PLYP-D3(BJ)": 10.2, "CCSD(T)": 10.17}, {"member": "CrBr2 (X = Br)", "note": "In ωB97M-V, CrBr2⁺ at the neutral's structure is a mixture of spins (⟨S²⟩ is 4.14, against 3.75 for a pure quartet), and no energy is corrected for that.", "ωB97M-V": 9.79, "PBE0-D3(BJ)": 9.45, "r²SCAN-D4": 9.08, "B2GP-PLYP-D3(BJ)": 9.95, "CCSD(T)": 9.59}, {"member": "CrI2 (X = I)", "note": "In ωB97M-V, CrI2⁺ at the neutral's structure is a mixture of spins (⟨S²⟩ is 4.70, against 3.75 for a pure quartet), and no energy is corrected for that. In B2GP-PLYP-D3(BJ), CrI2⁺ at the neutral's structure slid away from the electronic state that it started in.", "ωB97M-V": 9.11, "PBE0-D3(BJ)": 8.77, "r²SCAN-D4": 8.43, "B2GP-PLYP-D3(BJ)": 9.18, "CCSD(T)": 8.97}, {"member": "Cr(OH)2 (X = OH, hydroxo)", "ωB97M-V": 8.56, "PBE0-D3(BJ)": 8.52, "r²SCAN-D4": 8.31, "B2GP-PLYP-D3(BJ)": 8.53, "CCSD(T)": 8.59}, {"member": "Cr(acac)2 (X = acac, acetylacetonato)", "ωB97M-V": 7.49, "PBE0-D3(BJ)": 7.2, "r²SCAN-D4": 6.84, "B2GP-PLYP-D3(BJ)": 7.47}], "agreement": {"margin": 0.05, "all methods": {"on_each_member's_sign": {"agree": 9, "disagree": 0}, "on_each_pair's_order": {"agree": 34, "disagree": 2}}, "PBE0-D3(BJ) against ωB97M-V": {"on_each_member's_sign": {"agree": 9, "disagree": 0}, "on_each_pair's_order": {"agree": 34, "disagree": 0, "too_close_to_tell": 2}, "mean_difference": -0.129, "mean_absolute_difference_as_percent_of_the_mean_size": 1.8, "mean_absolute_difference_in_changes_between_members_as_percent_of_their_mean_size": 11.2}, "r²SCAN-D4 against ωB97M-V": {"on_each_member's_sign": {"agree": 9, "disagree": 0}, "on_each_pair's_order": {"agree": 34, "disagree": 1, "too_close_to_tell": 1}, "mean_difference": -0.329, "mean_absolute_difference_as_percent_of_the_mean_size": 4.1, "mean_absolute_difference_in_changes_between_members_as_percent_of_their_mean_size": 23.0}, "B2GP-PLYP-D3(BJ) against ωB97M-V": {"on_each_member's_sign": {"agree": 9, "disagree": 0}, "on_each_pair's_order": {"agree": 35, "disagree": 0, "too_close_to_tell": 1}, "mean_difference": 0.0489, "mean_absolute_difference_as_percent_of_the_mean_size": 0.9, "mean_absolute_difference_in_changes_between_members_as_percent_of_their_mean_size": 5.2}, "CCSD(T) against ωB97M-V": {"on_each_member's_sign": {"agree": 7, "disagree": 0}, "on_each_pair's_order": {"agree": 20, "disagree": 0, "too_close_to_tell": 1}, "mean_difference": -0.00286, "mean_absolute_difference_as_percent_of_the_mean_size": 1.0, "mean_absolute_difference_in_changes_between_members_as_percent_of_their_mean_size": 12.8}}}, {"quantity": "the adiabatic ionisation energy, in eV", "methods_and_checks": ["Single points in PySCF, in a triple-zeta basis with diffuse functions (quadruple zeta for CCSD(T)), on ωB97X-D3(BJ) structures, with a shared spin–orbit shift and, unless the value is vertical, zero-point energy. A member may never have been made. Each ion has the lowest form that any start reached. Other isomers weren't searched for, and may lie lower. The check that follows covers only the members that are marked as within it. On 23 measured adiabatic ionisation energies of transition metals' compounds (small oxides, carbonyls, Cp compounds and three monofluorides), ωB97M-V is off by a mean of 0.22 eV (2.9%), which passes the limit of 5% that was set beforehand, as do its trends."], "members": [{"member": "CrCp2 (X = Cp)", "note": "It's within the check.", "ωB97M-V": 5.43, "PBE0-D3(BJ)": 5.31, "r²SCAN-D4": 5.43, "B2GP-PLYP-D3(BJ)": 5.36}, {"member": "CrH2 (X = H)", "note": "CrH2⁺ has 1 new H–H contact at a bonding distance (0.76 Å). So this value isn't comparable with an intact ion's.", "ωB97M-V": 6.41, "PBE0-D3(BJ)": 6.42, "r²SCAN-D4": 6.7, "B2GP-PLYP-D3(BJ)": 6.14, "CCSD(T)": 6.35}, {"member": "CrMe2 (X = Me)", "note": "CrMe2⁺ has 1 new C–C contact at a bonding distance (1.53 Å). So this value isn't comparable with an intact ion's.", "ωB97M-V": 6.27, "PBE0-D3(BJ)": 6.3, "r²SCAN-D4": 6.74, "B2GP-PLYP-D3(BJ)": 6.14, "CCSD(T)": 6.34}, {"member": "CrF2 (X = F)", "ωB97M-V": 9.74, "PBE0-D3(BJ)": 9.75, "r²SCAN-D4": 9.64, "B2GP-PLYP-D3(BJ)": 9.81, "CCSD(T)": 9.82}, {"member": "CrCl2 (X = Cl)", "ωB97M-V": 9.81, "PBE0-D3(BJ)": 9.66, "r²SCAN-D4": 9.33, "B2GP-PLYP-D3(BJ)": 9.65, "CCSD(T)": 9.65}, {"member": "CrBr2 (X = Br)", "note": "In the reference determinant of B2GP-PLYP-D3(BJ), CrBr2⁺ is a mixture of spins (⟨S²⟩ is 4.09, against 3.75 for a pure quartet), which makes B2GP-PLYP-D3(BJ) less sure.", "ωB97M-V": 9.57, "PBE0-D3(BJ)": 9.35, "r²SCAN-D4": 9.01, "B2GP-PLYP-D3(BJ)": 9.26, "CCSD(T)": 9.37}, {"member": "CrI2 (X = I)", "note": "CrI2⁺ has 1 new I–I contact at a bonding distance (3.01 Å). So this value isn't comparable with an intact ion's. In r²SCAN-D4 the adiabatic ionisation energy is above the vertical one, by up to 0.35 eV in electronic energy, which a method's own lowest structures and states couldn't give. These are single points on ωB97X-D3(BJ)'s, so at least one of the two values is poor there.", "ωB97M-V": 8.94, "PBE0-D3(BJ)": 8.83, "r²SCAN-D4": 8.9, "B2GP-PLYP-D3(BJ)": 8.91, "CCSD(T)": 9.06}, {"member": "Cr(OH)2 (X = OH, hydroxo)", "ωB97M-V": 8.1, "PBE0-D3(BJ)": 8.05, "r²SCAN-D4": 7.82, "B2GP-PLYP-D3(BJ)": 8.04, "CCSD(T)": 8.0}, {"member": "Cr(acac)2 (X = acac, acetylacetonato)", "ωB97M-V": 6.59, "PBE0-D3(BJ)": 6.43, "r²SCAN-D4": 6.16, "B2GP-PLYP-D3(BJ)": 6.58}], "agreement": {"margin": 0.05, "all methods": {"on_each_member's_sign": {"agree": 9, "disagree": 0}, "on_each_pair's_order": {"agree": 32, "disagree": 3, "too_close_to_tell": 1}}, "PBE0-D3(BJ) against ωB97M-V": {"on_each_member's_sign": {"agree": 9, "disagree": 0}, "on_each_pair's_order": {"agree": 34, "disagree": 1, "too_close_to_tell": 1}, "mean_difference": -0.0844, "mean_absolute_difference_as_percent_of_the_mean_size": 1.2, "mean_absolute_difference_in_changes_between_members_as_percent_of_their_mean_size": 5.2}, "r²SCAN-D4 against ωB97M-V": {"on_each_member's_sign": {"agree": 9, "disagree": 0}, "on_each_pair's_order": {"agree": 32, "disagree": 3, "too_close_to_tell": 1}, "mean_difference": -0.126, "mean_absolute_difference_as_percent_of_the_mean_size": 3.7, "mean_absolute_difference_in_changes_between_members_as_percent_of_their_mean_size": 20.6}, "B2GP-PLYP-D3(BJ) against ωB97M-V": {"on_each_member's_sign": {"agree": 9, "disagree": 0}, "on_each_pair's_order": {"agree": 34, "disagree": 1, "too_close_to_tell": 1}, "mean_difference": -0.108, "mean_absolute_difference_as_percent_of_the_mean_size": 1.6, "mean_absolute_difference_in_changes_between_members_as_percent_of_their_mean_size": 7.2}, "CCSD(T) against ωB97M-V": {"on_each_member's_sign": {"agree": 7, "disagree": 0}, "on_each_pair's_order": {"agree": 19, "disagree": 1, "too_close_to_tell": 1}, "mean_difference": -0.0357, "mean_absolute_difference_as_percent_of_the_mean_size": 1.3, "mean_absolute_difference_in_changes_between_members_as_percent_of_their_mean_size": 8.6}}}, {"quantity": "the adiabatic electron affinity, in eV", "methods_and_checks": ["Single points in PySCF, in a triple-zeta basis with diffuse functions (quadruple zeta for CCSD(T)), on ωB97X-D3(BJ) structures, with a shared spin–orbit shift and, unless the value is vertical, zero-point energy. A member may never have been made. Each ion has the lowest form that any start reached. Other isomers weren't searched for, and may lie lower. The check that follows covers only the members that are marked as within it. On 36 measured adiabatic electron affinities of transition metals' compounds (mostly oxides and carbonyls, with only two halides), ωB97M-V is off by a mean of 0.20 eV (9.8%), which passes the limit of 12% that was set beforehand, as do its trends."], "members": [{"member": "CrCp2 (X = Cp)", "note": "The lowest form found of CrCp2⁻ doesn't hold its electron in ωB97M-V."}, {"member": "CrH2 (X = H)", "ωB97M-V": 1.29, "PBE0-D3(BJ)": 1.31, "r²SCAN-D4": 1.27, "B2GP-PLYP-D3(BJ)": 1.31, "CCSD(T)": 1.29}, {"member": "CrMe2 (X = Me)", "ωB97M-V": 0.91, "PBE0-D3(BJ)": 0.89, "r²SCAN-D4": 0.76, "B2GP-PLYP-D3(BJ)": 0.95, "CCSD(T)": 0.95}, {"member": "CrF2 (X = F)", "ωB97M-V": 1.53, "PBE0-D3(BJ)": 1.65, "r²SCAN-D4": 1.6, "B2GP-PLYP-D3(BJ)": 1.62, "CCSD(T)": 1.58}, {"member": "CrCl2 (X = Cl)", "ωB97M-V": 2.53, "PBE0-D3(BJ)": 2.58, "r²SCAN-D4": 2.55, "B2GP-PLYP-D3(BJ)": 2.6, "CCSD(T)": 2.5}, {"member": "CrBr2 (X = Br)", "ωB97M-V": 2.75, "PBE0-D3(BJ)": 2.76, "r²SCAN-D4": 2.72, "B2GP-PLYP-D3(BJ)": 2.8, "CCSD(T)": 2.72}, {"member": "CrI2 (X = I)", "ωB97M-V": 3.04, "PBE0-D3(BJ)": 2.99, "r²SCAN-D4": 2.91, "B2GP-PLYP-D3(BJ)": 3.05, "CCSD(T)": 2.96}, {"member": "Cr(OH)2 (X = OH, hydroxo)", "ωB97M-V": 0.83, "PBE0-D3(BJ)": 0.9, "r²SCAN-D4": 0.84, "B2GP-PLYP-D3(BJ)": 0.88, "CCSD(T)": 0.86}, {"member": "Cr(acac)2 (X = acac, acetylacetonato)", "note": "In ωB97M-V, Cr(acac)2⁻ is a mixture of spins (⟨S²⟩ is 4.66, against 3.75 for a pure quartet), and no energy is corrected for that.", "ωB97M-V": 0.09, "PBE0-D3(BJ)": 0.25, "r²SCAN-D4": 0.48, "B2GP-PLYP-D3(BJ)": 0.01}], "agreement": {"margin": 0.05, "all methods": {"on_each_member's_sign": {"agree": 7, "disagree": 0, "too_close_to_tell": 1}, "on_each_pair's_order": {"agree": 27, "disagree": 1}}, "PBE0-D3(BJ) against ωB97M-V": {"on_each_member's_sign": {"agree": 8, "disagree": 0}, "on_each_pair's_order": {"agree": 27, "disagree": 0, "too_close_to_tell": 1}, "mean_difference": 0.045, "mean_absolute_difference_as_percent_of_the_mean_size": 3.9, "mean_absolute_difference_in_changes_between_members_as_percent_of_their_mean_size": 6.7}, "r²SCAN-D4 against ωB97M-V": {"on_each_member's_sign": {"agree": 8, "disagree": 0}, "on_each_pair's_order": {"agree": 27, "disagree": 1}, "mean_difference": 0.02, "mean_absolute_difference_as_percent_of_the_mean_size": 6.3, "mean_absolute_difference_in_changes_between_members_as_percent_of_their_mean_size": 14.0}, "B2GP-PLYP-D3(BJ) against ωB97M-V": {"on_each_member's_sign": {"agree": 7, "disagree": 0, "too_close_to_tell": 1}, "on_each_pair's_order": {"agree": 28, "disagree": 0}, "mean_difference": 0.0312, "mean_absolute_difference_as_percent_of_the_mean_size": 3.2, "mean_absolute_difference_in_changes_between_members_as_percent_of_their_mean_size": 4.5}, "CCSD(T) against ωB97M-V": {"on_each_member's_sign": {"agree": 7, "disagree": 0}, "on_each_pair's_order": {"agree": 21, "disagree": 0}, "mean_difference": -0.00286, "mean_absolute_difference_as_percent_of_the_mean_size": 2.0, "mean_absolute_difference_in_changes_between_members_as_percent_of_their_mean_size": 5.1}}}, {"quantity": "the peak of the total cross section for ionisation by electrons, in Å²", "methods_and_checks": ["The binary-encounter-Bethe (BEB) model, on PySCF's Hartree–Fock orbitals with its threshold moved to DFT's ionisation energy, or on G₀W₀'s levels from ωB97X-D3(BJ). Both have core potentials beyond Ne. On 1 measured peak cross section of a transition metal's compound, BEB on Hartree–Fock's levels is off by 0.30 Å² (2.0%), but that is too few to judge."], "members": [{"member": "CrCp2 (X = Cp)", "BEB on Hartree–Fock's levels": 25.0, "BEB on G₀W₀'s levels": 29.5}, {"member": "CrH2 (X = H)", "BEB on Hartree–Fock's levels": 5.11, "BEB on G₀W₀'s levels": 5.48}, {"member": "CrMe2 (X = Me)", "BEB on Hartree–Fock's levels": 10.6, "BEB on G₀W₀'s levels": 11.8}, {"member": "CrF2 (X = F)", "BEB on Hartree–Fock's levels": 5.16, "BEB on G₀W₀'s levels": 6.32}, {"member": "CrCl2 (X = Cl)", "BEB on Hartree–Fock's levels": 9.55, "BEB on G₀W₀'s levels": 10.4}, {"member": "CrBr2 (X = Br)", "BEB on Hartree–Fock's levels": 11.2, "BEB on G₀W₀'s levels": 12.0}, {"member": "CrI2 (X = I)", "BEB on Hartree–Fock's levels": 13.8, "BEB on G₀W₀'s levels": 14.6}, {"member": "Cr(OH)2 (X = OH, hydroxo)", "BEB on Hartree–Fock's levels": 7.05, "BEB on G₀W₀'s levels": 8.42}, {"member": "Cr(acac)2 (X = acac, acetylacetonato)", "BEB on Hartree–Fock's levels": 30.5, "BEB on G₀W₀'s levels": 36.4}], "agreement": {"BEB on G₀W₀'s levels against BEB on Hartree–Fock's levels": {"on_each_member's_sign": {"agree": 9, "disagree": 0}, "on_each_pair's_order": {"agree": 36, "disagree": 0}, "mean_difference": 1.88, "mean_absolute_difference_as_percent_of_the_mean_size": 14.4, "mean_absolute_difference_in_changes_between_members_as_percent_of_their_mean_size": 19.7}}}, {"quantity": "the mean static electronic polarisability, in Å³", "methods_and_checks": ["ωB97M-V without its VV10 term, in PySCF, with all electrons in x2c-TZVPPall and diffuse functions. The polarisability is the electronic part alone, from the dipole in small static fields. The check that follows covers only the members that are marked as within it. On 16 measured polarisabilities (of hydrides, halides, three metallocenes and OsO4), ωB97M-V is off by a mean of 0.31 Å³ (3.6%), which passes the limit of 6% that was set beforehand, as do its trends."], "members": [{"member": "CrCp2 (X = Cp)", "ωB97M-V": 18.9}, {"member": "CrH2 (X = H)", "ωB97M-V": 6.67}, {"member": "CrMe2 (X = Me)", "ωB97M-V": 10.5}, {"member": "CrF2 (X = F)", "ωB97M-V": 4.49}, {"member": "CrCl2 (X = Cl)", "ωB97M-V": 8.85}, {"member": "CrBr2 (X = Br)", "ωB97M-V": 11.5}, {"member": "CrI2 (X = I)", "ωB97M-V": 16.3}, {"member": "Cr(OH)2 (X = OH, hydroxo)", "ωB97M-V": 6.41}, {"member": "Cr(acac)2 (X = acac, acetylacetonato)", "ωB97M-V": 25.6}]}]}